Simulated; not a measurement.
{"formula": "Ge3(BF4)F5", "space_group": "P2_1/c", "property": "relaxed structure and formation energy", "method": {"name": "r²SCAN+rVV10", "program": "dft", "known_error": "On layered crystals in our tests, it missed measured formation enthalpies by 0.08 eV per atom and volumes by 1.9% on average; but in 131 F-rich crystals, r²SCAN+rVV10, mostly without a U, made every volume smaller than the measured one, by 6% on average. Its competing phases and elements may have used any of our builds. Put on one zero, their energies agreed within 0.13 meV per atom in nine of ten, but about one magnetic run in fifty ended in another state."}, "notes": ["A learned potential took the relaxation's first steps, and DFT finished it. No distortion of lower symmetry was looked for, except any that an order of spins or orbitals brings, so the crystal may be unstable against one.", "The hull is built from a list of measured and predicted phases of these elements, in the same method. Most of those were relaxed by a learned potential and then loosely by DFT, which in a few left the potential's cell as it was.", "A label such as Ge1 counts that element's sites, in the structure's order.", "Our list of phases has no other structure of this formula, so none was compared.", "The gap of a halide in r²SCAN+rVV10 is typically 25 to 35% too narrow, by our tests."], "structure": {"cell": {"a": 9.659, "b": 7.467, "c": 10.111, "beta": 97.38}, "sites": [["Ge", "4e", 0.0756, 0.181, 0.1951], ["Ge", "4e", 0.1932, 0.6627, 0.0518], ["Ge", "4e", 0.3224, 0.0915, 0.9437], ["B", "4e", 0.4195, 0.5657, 0.8079], ["F", "4e", 0.0239, 0.6297, 0.9041], ["F", "4e", 0.0666, 0.753, 0.1611], ["F", "4e", 0.1836, 0.1265, 0.7824], ["F", "4e", 0.1815, 0.6029, 0.4644], ["F", "4e", 0.2119, 0.2689, 0.5396], ["F", "4e", 0.3427, 0.0794, 0.3509], ["F", "4e", 0.3568, 0.6113, 0.6767], ["F", "4e", 0.4092, 0.7118, 0.892], ["F", "4e", 0.4433, 0.0183, 0.6962]], "relaxed_in": "r²SCAN+rVV10", "before_relaxation": {"source": "a guess, made by putting other elements into another crystal's structure, and relaxing or resizing it with learned potentials", "space_group": "P2_1/c", "cell": {"a": 9.846, "b": 7.474, "c": 10.401, "beta": 96.56}, "sites": [["Ge", "4e", 0.0605, 0.1844, 0.1983], ["Ge", "4e", 0.2011, 0.6709, 0.0487], ["Ge", "4e", 0.3107, 0.1111, 0.9399], ["B", "4e", 0.4105, 0.5745, 0.8021], ["F", "4e", 0.0398, 0.6314, 0.9031], ["F", "4e", 0.0704, 0.7442, 0.1657], ["F", "4e", 0.1726, 0.126, 0.7812], ["F", "4e", 0.1785, 0.5916, 0.4766], ["F", "4e", 0.2006, 0.2499, 0.527], ["F", "4e", 0.3353, 0.074, 0.34], ["F", "4e", 0.3677, 0.6072, 0.6693], ["F", "4e", 0.3771, 0.7241, 0.8735], ["F", "4e", 0.4516, 0.0415, 0.6799]]}}, "values": {"formation_energy_eV_per_atom": -2.48, "energy_above_hull_meV_per_atom": 7, "cohesive_energy_eV_per_atom": 4.52, "band_gap_eV": 5.46, "gap_is_direct": false, "least_direct_gap_eV": 5.5, "density_g_per_cm3": 3.67, "volume_Å3_per_atom": 13.91, "magnetic_order": "none", "dimensions_of_bonding": 2, "is_polar": false, "nearest_neighbours_Å": {"B–F": 1.38, "Ge–F": 1.85}, "neighbours": {"Ge1": "4 F (2 at 1.92, 1 at 2.19 and 1 at 2.21 Å, the nearest two 84° apart) [GeF₄, all to one side, with angles of 79 to 156°]", "Ge2 and Ge3": "4 F (3 at 1.85 to 2.08 and 1 at 2.54 to 2.65 Å) [GeF₃ trigonal pyramid; 1 more F at 2.79 to 2.82 Å]", "B": "4 F at 1.38 to 1.43 Å", "F1, F3 and F4": "2 Ge at 1.92 to 2.08 Å (126 to 138° apart)", "F2 and F5": "2 Ge (1 at 1.85 to 1.88 and 1 at 2.19 to 2.21 Å) (136 to 145° apart)", "F6 and F7": "1 B at 1.41 to 1.43 Å and 1 Ge at 2.54 to 2.65 Å (B–F–Ge 142 to 152°)", "F8 and F9": "1 B at 1.38 to 1.40 Å"}, "shortest_distances_of_other_pairs_Å": {"Ge–Ge": 3.56}, "lowest_mixture_of_other_formulas": [{"formula": "Ge2(BF4)F3", "space_group": "Pnma", "share_of_atoms": 0.769, "formation_energy_eV_per_atom": -2.566, "structure_is_by_analogy": true}, {"formula": "Ge3F8", "space_group": "P2_1/c", "share_of_atoms": 0.211, "formation_energy_eV_per_atom": -2.425, "structure_is_from": "the Materials Project"}, {"formula": "Ge", "share_of_atoms": 0.019}], "energy_above_that_mixture_meV_per_atom": 7}, "notes_on_the_results": {"notes": ["Through its 4 F, Ge1 shares corners with 4 Ge (Ge–F–Ge 126 to 145°). Through their 4 F, Ge2 and Ge3 each share corners with 3 Ge (Ge–F–Ge 126 to 145°) and 1 B. Through its 4 F, B shares corners with 2 Ge.", "The strongest bonds, judged by their lengths, form layers and separate BF₄ groups, and the shortest contact between those is Ge–F at 2.54 Å.", "The formation energy is relative to diamond Ge, α-rhombohedral B and F₂ molecules.", "The relaxed crystal is itself among the listed phases, one built by analogy with a form of Sn₃BF₉.", "No moments survive from a start with parallel spins.", "The band gap is indirect, from the zone-boundary point k = (0.5, 0, 0) to a point near k = (0.02, 0, −0.26). The least direct gap lies at the zone-boundary point k = (0.5, 0, 0). Here k is in the reciprocal axes of the conventional cell."]}, "run_times": {"relaxation_and_ground_state": ["The learned potential PET-MAD, first guess at the structure, which DFT may not use (52 atoms): 20 s on 4 vCPUs (AMD EPYC).", "r²SCAN+rVV10 single point (52 atoms, 18 k-points, spin-polarised): 20 s on 16 vCPUs (AMD EPYC).", "r²SCAN+rVV10 relaxation, 2 runs (52 atoms): 28 s (54 k-points, 2 steps) and 53 s (18 k-points, 14 steps) on 16 vCPUs (AMD EPYC).", "r²SCAN+rVV10 single point with band energies, 3 runs (52 atoms, 18 k-points): from 23 s (bands at 19 k-points) to 34 s (bands at 46 k-points) on 16 vCPUs (AMD EPYC), summing to 89 s.", "Together these used 52 vCPU-minutes."]}}